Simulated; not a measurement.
{"title": "CH₂F₂ breaking its C–F bond, on bare wurtzite ZnO(10-10)", "sort": "an etchant's dissociation", "process": "chemical etching, by neutral molecules or atoms in a vacuum, with no ions, light or solvent", "equation": "the surface + CH₂F₂(g) → CH₂F (on 1 O and 1 Zn) + F (on 1 Zn), with the surface's Zn114–O121 formed, and Zn114–O122 parted", "notation": "A star marks an atom that is bound to the rest of the solid, a dot a dangling bond, and (g) one molecule or atom in the gas.", "surface": "bare wurtzite ZnO(10-10).", "molecules": ["CH₂F₂, difluoromethane"], "series": [{"series": "A molecule breaks one of its bonds on a bare surface (the surface: bare wurtzite ZnO(10-10))", "what_changes": "the etchant", "here": "CH₂F₂"}, {"series": "A molecule breaks one of its bonds on a bare surface (the etchant: CH₂F₂)", "what_changes": "the surface and its site", "here": "bare wurtzite ZnO(10-10)"}], "method": {"slab": "The slab was cut from the bulk crystal, with 4 bilayers, of which the lowest 2 are held. Its back is bare and relaxed. For this record DFT relaxed all but the 64 held atoms of the slab's 128 (Zn₆₄O₆₄), in a periodic cell of 12.90 by 10.39 Å at 90° (1.34 nm²) that is 25 Å high. The cell's sides and the held atoms' places were set beforehand, with our DFT code, another plane-wave PAW code.", "dft": "Plane-wave PAW DFT in VASP 6.6.1, with a cutoff of 500 eV, the Γ point alone, Gaussian smearing of 0.01 eV and a dipole correction. Each gas is one molecule in a box, at the same cutoff. The PAW datasets are VASP's C_GW_new, F_GW_new, H_GW, O_GW_new and Zn_GW, whose projectors are applied in real space on slabs. Structures were converged on r²SCAN+rVV10's own forces, to 0.03 eV/Å unless a doubt says otherwise, by our optimiser, in which a learned potential only chooses the next point. Each energy is then a single point from a fresh start, with its total moment held at a whole number. Where a closed shell on a slab had orbitals that polarise easily, or a narrow gap, a start with opposed moments was tried too, and a triplet if that won, if the gap was narrow or, in r²SCAN+rVV10, if one atom had filled and empty levels close together. A molecule with a small gap was tried at other total moments. Other methods began from r²SCAN+rVV10's moments, and on a slab kept an open shell's total. The lowest state is given, and that search can miss a lower one. The values in HSE06-D3(BJ), rev-vdW-DF2 and RPBE are such single points on r²SCAN+rVV10's structures, and not those methods' own minima or saddles. RPBE has no dispersion term, so can put a state that dispersion binds, as it does a large adsorbed molecule, far too high. Short launches in RPBE start each run, seed its spins, and print the charges of r²SCAN+rVV10's orbitals, which they then hold still. Their energies and forces, of which VASP can warn, aren't used. HSE06's exact exchange is on VASP's coarser grid (PRECFOCK = Fast), which by an estimate puts about 1% of such cases off by 0.02 to 0.05 eV, or over 10% of a small value.", "search": "Paths were searched with the potential PET-MAD (PET-MAD-S 1.6, learned from r²SCAN without spin), with D3(BJ) added. From 3 choices of reacting atoms it relaxed 98 poses with the bonds half made, tried to climb from 4 of them to saddles, and drove the bonds from 10 other starts, and found 14 paths, repeats included. 5 of the lowest paths were then tried in DFT. The record gives one that runs downhill from the gas if there is one, and otherwise the lowest, preferring those without side reactions. Each saddle has a negative curvature in DFT, and was followed down on both sides. A lower path, or another reaction altogether, may exist. Any barrier between the gas and the path's start wasn't searched for in DFT. Beside those counts, a second search from 25 new starts, with another learned potential, offered DFT two further paths. The lowest product was sought from poses of the whole gas, and then by 201 relaxations in another learned potential, with the fragments set down at random sites or as in like cases' products. DFT relaxed 3 of the forms that those searches gave. The times that are listed leave out those searches' runs on the potentials.", "zero_point_terms": "They are harmonic, from the vibrations of 13 atoms at and around the reacting bonds, with all the others held. DFT's are from central differences of 0.03 Å, which soften the turning of an X–H, so that a free H₂'s or HF's reads up to about 200i cm⁻¹. "}, "known_errors": ["This sort of step hasn't been checked against measurements. Where 17 saddles from the same search were set against experiments, mostly for small molecules on silicon and metals, r²SCAN+rVV10's energy from the gas was off by 0.38 eV on average (70% of their mean size), and too low in 16. These checks, and any counts of repeated searches, are from calculations in our DFT code, another code. The quickest 26 of 28 steps that were searched afresh in both codes had the same sort of outcome, though in one a search found only a part of the path. Their r²SCAN+rVV10 barriers and other energies differed by a mean 0.018 eV (under 2%), and by at most 0.05 eV but for two reaction energies (0.13 and 0.28 eV), whose searches probably found different products. The other 2 weren't compared.", "In a random 44 steps with a whole barrier, a harder search from another seed moved that by a mean 0.04 eV (3%), and lowered no highest saddle by over 0.05 eV, but in two it found only a barrier 0.3 or 0.5 eV (5 or 48%) higher. Of eight with a partial or stray path, it lowered one by 1.05 eV (75% of those barriers' mean). Of 11 with no barrier, it gave a saddle in one. ", "Energies are electronic ones, extrapolated to no smearing, with no zero-point, thermal or entropy terms and no spin–orbit coupling. They hold for this slab and coverage, and the slab's size wasn't varied for this case.", "The usual search tries only some starts, at nearby pairs of sites, so for a dissociation it can miss a much easier route, such as an attack from another side or by a farther atom."], "reacting_bonds": {"mechanism_searched": "One C–F bond parts. The halves were drawn towards open atoms of the surface, but are free to end anywhere, or to part further.", "site_and_mechanism": "with F drawn to Zn and C to O", "bonds_to_break": ["F132–C129"], "pairs_that_the_search_drew_together": ["Zn113–F132", "O122–C129"]}, "outcome": "One saddle was found on the path. The lowest product found with no other bond of the gas parted is CH₂F (on 1 O and 1 Zn) + F (on 2 Zn).", "values": [{"quantity": "barrier", "definition": "The energy of the saddle less that of the adsorbed complex. The path itself starts 0.16 eV above the latter, and no barrier between those two was calculated.", "eV": {"r²SCAN+rVV10": 1.49, "HSE06-D3(BJ)": 1.66, "rev-vdW-DF2": 1.35, "RPBE": 1.36}, "agreement": "The slab's 3 methods with dispersion span 0.31 eV, or 21% of r²SCAN+rVV10's value.", "zero_point_term_to_add_eV": {"r²SCAN+rVV10": -0.05}}, {"quantity": "saddle's energy from the gas", "definition": "The energy of the saddle less that of the reactants apart. It's negative where the saddle lies below the gas's level.", "eV": {"r²SCAN+rVV10": 0.77, "HSE06-D3(BJ)": 1.1, "rev-vdW-DF2": 0.84, "RPBE": 1.38}, "agreement": "The slab's 3 methods with dispersion agree on the sign, and span 0.33 eV, or 43% of r²SCAN+rVV10's value. RPBE, without dispersion, has the same sign as r²SCAN+rVV10.", "zero_point_term_to_add_eV": {"r²SCAN+rVV10": -0.02}}, {"quantity": "reverse barrier", "definition": "The energy of the saddle less that of the path's end.", "eV": {"r²SCAN+rVV10": 2.4, "HSE06-D3(BJ)": 2.58, "rev-vdW-DF2": 2.22, "RPBE": 2.28}, "agreement": "The slab's 3 methods with dispersion span 0.36 eV, or 15% of r²SCAN+rVV10's value.", "zero_point_term_to_add_eV": {"r²SCAN+rVV10": 0.0}}, {"quantity": "adsorption energy", "definition": "The energy of the adsorbed complex less that of the reactants apart. It's negative where the gas binds, before it reacts. Only places near the reacting sites were searched.", "eV": {"r²SCAN+rVV10": -0.72, "HSE06-D3(BJ)": -0.56, "rev-vdW-DF2": -0.52, "RPBE": 0.03}, "agreement": "The slab's 3 methods with dispersion agree on the sign, and span 0.20 eV, or 28% of r²SCAN+rVV10's value.", "zero_point_term_to_add_eV": {"r²SCAN+rVV10": 0.04}}, {"quantity": "reaction energy", "definition": "The energy of the path's end less that of the reactants apart. It's negative where the step releases energy. The product is the minimum in which this path ends, and may not be the lowest.", "eV": {"r²SCAN+rVV10": -1.63, "HSE06-D3(BJ)": -1.48, "rev-vdW-DF2": -1.38, "RPBE": -0.89}, "agreement": "The slab's 3 methods with dispersion agree on the sign, and span 0.25 eV, or 15% of r²SCAN+rVV10's value. RPBE, without dispersion, has the same sign as r²SCAN+rVV10.", "zero_point_term_to_add_eV": {"r²SCAN+rVV10": -0.01}}, {"quantity": "reaction energy to the lowest product found", "definition": "The energy of the same bond's splitting, to the lowest product of a separate search over sites and conformers, which a learned potential proposed and DFT relaxed. No path to that product was calculated. This case's series take this value. In it C129 is bonded to H130, H131, O121 and F133; F132 is bonded to Zn113 and Zn115.", "eV": {"r²SCAN+rVV10": -1.9, "HSE06-D3(BJ)": -1.7, "rev-vdW-DF2": -1.62, "RPBE": -1.03}, "agreement": "The slab's 3 methods with dispersion agree on the sign, and span 0.28 eV, or 15% of r²SCAN+rVV10's value. RPBE, without dispersion, has the same sign as r²SCAN+rVV10."}], "rate_constants": {"about": "log₁₀ of rates in s⁻¹ over one saddle at one site, by harmonic transition-state theory. Each takes its method's energies, and r²SCAN+rVV10's quantum vibrations of the atoms that the zero-point terms cover, with those under 50 cm⁻¹ raised to that. The spread is that of the methods with dispersion. It isn't the whole error, since tunnelling, other paths, anharmonic motion and the other atoms' entropy are left out. None is given where a barrier is too low for the theory, or from a molecule that the method binds by under 3kT. They haven't been checked against measurements, and aren't rates of growth or etching.", "tables": [{"of": "From the gas over the saddle. It's for a free site and an ideal gas at 1 Torr, and holds while adsorbed molecules mostly desorb again. None is given where they would mostly fill the site.", "rates": [{"celsius": 25, "log10_per_second": {"r²SCAN+rVV10": null, "HSE06-D3(BJ)": -17.3, "rev-vdW-DF2": -12.9, "RPBE": -22.1}}, {"celsius": 250, "log10_per_second": {"r²SCAN+rVV10": -5.9, "HSE06-D3(BJ)": -9.1, "rev-vdW-DF2": -6.5, "RPBE": -11.8}, "spread_in_decades": 3.2}, {"celsius": 600, "log10_per_second": {"r²SCAN+rVV10": -2.5, "HSE06-D3(BJ)": -4.4, "rev-vdW-DF2": -2.9, "RPBE": -6.1}, "spread_in_decades": 1.9}]}, {"of": "From the adsorbed complex over the saddle. The molecule can desorb instead, so this doesn't rank gases by how readily they react.", "rates": [{"celsius": 25, "log10_per_second": {"r²SCAN+rVV10": -11.9, "HSE06-D3(BJ)": -14.7, "rev-vdW-DF2": -9.6, "RPBE": null}, "spread_in_decades": 5.1}, {"celsius": 250, "log10_per_second": {"r²SCAN+rVV10": -1.3, "HSE06-D3(BJ)": -2.9, "rev-vdW-DF2": 0.1, "RPBE": null}, "spread_in_decades": 3.0}, {"celsius": 600, "log10_per_second": {"r²SCAN+rVV10": 4.4, "HSE06-D3(BJ)": 3.4, "rev-vdW-DF2": 5.2, "RPBE": null}, "spread_in_decades": 1.8}]}, {"of": "Backwards from the path's end over the saddle.", "rates": [{"celsius": 25, "log10_per_second": {"r²SCAN+rVV10": -28.0, "HSE06-D3(BJ)": -31.0, "rev-vdW-DF2": -24.9, "RPBE": -25.9}, "spread_in_decades": 6.1}, {"celsius": 250, "log10_per_second": {"r²SCAN+rVV10": -10.5, "HSE06-D3(BJ)": -12.3, "rev-vdW-DF2": -8.8, "RPBE": -9.3}, "spread_in_decades": 3.5}, {"celsius": 600, "log10_per_second": {"r²SCAN+rVV10": -1.2, "HSE06-D3(BJ)": -2.3, "rev-vdW-DF2": -0.2, "RPBE": -0.5}, "spread_in_decades": 2.1}]}]}, "states": {"about": "All of these are r²SCAN+rVV10's, unless a key names another method. An atom's number is its place in the cell, and a bonded neighbour is any atom within about 1.3 times the sum of the covalent radii, which at a saddle can be a mere contact. Energies count from the surface before the step, with any arriving gas far away. An imaginary wavenumber is from DFT's curvature along a direction that the optimiser's model gave, so its size is roughly a lower limit. Stiff vibrations are the harmonic ones above 1300 cm⁻¹, of the atoms around the reacting bonds alone. A slab's gap and edges are those of the whole thin slab at its k-points, surface states and underside included, so they aren't the material's own. Where a molecule has no bound empty level, its LUMO is a state of its box. The dipole is the whole cell's, and is positive where its positive end is on top. Bader's charges are from VASP's smooth valence density, in basins that critic2 found, and in tests lay up to 0.23 e from those of our DFT code (about 6% of Si's, and 10% of H's). ", "in_order": [{"state": "the surface before the step", "is": "a minimum", "bonded_neighbours_Å": {"Zn113": "O121 1.84, O107 1.91, O105 1.91", "O122": "Zn114 1.84, Zn100 1.91, Zn98 1.91"}, "bader_charges_e": {"Zn113": 1.22, "O122": -1.22}, "gap_eV": {"r²SCAN+rVV10": 1.23, "HSE06-D3(BJ)": 2.51}, "band_edges_from_the_vacuum_eV": {"r²SCAN+rVV10": {"highest_filled": -5.91, "lowest_empty": -4.68}, "HSE06-D3(BJ)": {"highest_filled": -6.72, "lowest_empty": -4.21}}, "dipole_e_Å": -0.02}, {"state": "the arriving gas", "is": "a molecule of CH₂F₂", "lengths_Å": {"F132–C129": 1.36}, "stiff_vibrations_per_cm": [1437, 1518, 3028, 3103], "bonded_neighbours_Å": {"C129": "H130 1.09, H131 1.09, F132 1.36, F133 1.36", "F132": "C129 1.36"}, "bader_charges_e": {"C129": 1.16, "F132": -0.67}, "homo_lumo_gap_eV": {"r²SCAN+rVV10": 8.4, "HSE06-D3(BJ)": 9.16}}, {"state": "the adsorbed complex", "is": "a minimum off the path, the lowest that was found with the gas whole, which may lie at another site", "energy_eV": -0.72, "lengths_Å": {"F132–C129": 1.38, "F132–Zn113": 2.35, "F133–Zn119": 2.36}, "stiff_vibrations_per_cm": [1405, 1518, 3070, 3170], "bonded_neighbours_Å": {"Zn113": "O121 1.85, O105 1.93, O107 1.93", "Zn119": "O127 1.85, O105 1.93, O111 1.93", "C129": "H130 1.09, H131 1.09, F133 1.38, F132 1.38", "F132": "C129 1.38", "F133": "C129 1.38"}, "bader_charges_e": {"Zn113": 1.26, "Zn119": 1.26, "C129": 1.05, "F132": -0.68, "F133": -0.68, "sum over the atoms from the gas": -0.01}, "gap_eV": {"r²SCAN+rVV10": 1.24, "HSE06-D3(BJ)": 2.52}, "dipole_e_Å": 0.34}, {"state": "the path's start", "is": "a minimum", "energy_eV": -0.57, "lengths_Å": {"F132–C129": 1.41, "Zn113–F132": 2.22, "O122–C129": 2.91}}, {"state": "the saddle", "is": "a saddle", "energy_eV": 0.77, "lengths_Å": {"F132–C129": 1.93, "Zn113–F132": 1.96, "O122–C129": 2.06}, "imaginary_wavenumber_per_cm": 412, "stiff_vibrations_per_cm": [1434, 3162, 3370], "bonded_neighbours_Å": {"Zn113": "O121 1.88, O107 2.03, O105 2.03, F132 1.96", "O122": "Zn114 1.89, Zn100 1.98, Zn98 1.98", "C129": "H130 1.07, H131 1.07, F133 1.30", "F132": "Zn113 1.96"}, "bader_charges_e": {"Zn113": 1.3, "O122": -1.17, "C129": 0.86, "F132": -0.67, "sum over the atoms from the gas": -0.11}, "gap_eV": {"r²SCAN+rVV10": 1.25, "HSE06-D3(BJ)": 2.53}, "dipole_e_Å": -0.15}, {"state": "the path's end", "is": "a minimum", "energy_eV": -1.63, "lengths_Å": {"F132–C129": 2.65, "Zn113–F132": 1.84, "O122–C129": 1.32}, "stiff_vibrations_per_cm": [1330, 1517, 3075, 3175], "bonded_neighbours_Å": {"Zn113": "F132 1.84, O121 1.97, O107 2.05, O105 2.06", "O122": "C129 1.32, Zn100 2.01, Zn98 2.01", "C129": "H130 1.09, H131 1.09, O122 1.32, F133 1.59", "F132": "Zn113 1.84"}, "bader_charges_e": {"Zn113": 1.32, "O122": -1.26, "C129": 0.98, "F132": -0.76, "sum over the atoms from the gas": -0.19}, "gap_eV": {"r²SCAN+rVV10": 1.27, "HSE06-D3(BJ)": 2.56}, "dipole_e_Å": -0.24, "other_bonds_since_the_reactants": "Zn114–O121 and Zn114–F133 formed, and Zn114–O122 parted"}]}, "structures": {"about": "Positions in Å of the reacting groups and the atoms that hold them, with the vacuum along +z. The minima and saddles are r²SCAN+rVV10's. The slab is periodic in its plane, so two bonded atoms may be printed a cell apart.", "the path's start": "Zn98 0.03 -0.02 14.46; Zn100 3.24 -0.02 14.52; O105 0.02 1.94 14.37; O107 3.22 1.94 14.39; Zn113 1.62 2.73 15.14; Zn114 1.64 -2.45 14.96; O121 1.63 4.58 15.33; O122 1.62 -0.64 15.34; C129 0.78 0.76 17.75; H130 1.50 -0.04 17.87; H131 -0.07 0.51 17.10; F132 1.47 1.85 17.17; F133 0.34 1.19 18.95", "the saddle": "Zn98 0.03 -0.02 14.42; Zn100 3.20 -0.02 14.42; O105 0.10 1.96 14.45; O107 3.14 1.96 14.45; Zn113 1.62 2.88 15.44; Zn114 1.62 -2.64 14.99; O121 1.62 4.75 15.28; O122 1.62 -0.79 15.33; C129 1.62 0.44 16.99; H130 2.60 0.67 16.61; H131 0.63 0.66 16.62; F132 1.62 2.34 17.32; F133 1.63 -0.22 18.10", "the path's end": "Zn98 -0.02 0.08 14.45; Zn100 3.26 0.08 14.46; O105 0.08 2.02 14.37; O107 3.16 2.02 14.37; Zn113 1.62 2.88 15.43; Zn114 1.62 -3.47 15.32; O121 1.62 4.84 15.23; O122 1.62 -0.68 15.35; C129 1.62 -0.80 16.67; H130 2.54 -0.53 17.18; H131 0.70 -0.52 17.18; F132 1.63 1.83 16.94; F133 1.61 -2.37 16.97"}, "run_times": ["search for the step's paths with the learned potential PET-MAD and D3(BJ) (133 atoms): 1,606 s on 16 vCPUs (AMD EPYC).", "starts for a second search with the learned potential PET-MAD and D3(BJ) (133 atoms): 307 s on 8 vCPUs (AMD EPYC).", "searches for saddles and their ends with a learned potential, and not DFT (133 atoms): 19 s on one shared H100.", "single points on a second search's paths with the learned potential PET-MAD and D3(BJ) (133 atoms): 90 s on 4 vCPUs (AMD EPYC).", "r²SCAN+rVV10 relaxation in VASP, with the learned potential PET-MAD choosing the steps, 7 runs (128 to 133 atoms): 838 to 3,292 s each on 32 vCPUs (AMD EPYC, Intel Xeon).", "r²SCAN+rVV10 single point in VASP, after a rough start in RPBE, 10 runs (128 to 133 atoms): 552 to 1,188 s each on 32 vCPUs (AMD EPYC, Intel Xeon).", "r²SCAN+rVV10 relaxation of a molecule in VASP, with the learned potential PET-MAD choosing the steps (5 atoms): 182 s on 8 vCPUs (AMD EPYC).", "r²SCAN+rVV10 single point of a molecule in VASP, after a rough start in RPBE (5 atoms): 83 s on 8 vCPUs (Intel Xeon).", "r²SCAN+rVV10 search for saddles and their ends in VASP, with the learned potential PET-MAD choosing the steps (133 atoms): 25,063 s on 32 vCPUs (AMD EPYC).", "rev-vdW-DF2 single point in VASP, after a rough start in RPBE, 5 runs (128 to 133 atoms): 597 to 975 s each on 16 vCPUs (AMD EPYC, Intel Xeon).", "RPBE single point in VASP, after a rough start in RPBE, 5 runs (128 to 133 atoms): 441 to 2,104 s each on 16 vCPUs (AMD EPYC).", "HSE06-D3(BJ) single point in VASP, after a rough start in RPBE, 5 runs (128 to 133 atoms): 1,227 to 2,411 s each on 32 vCPUs (AMD EPYC, Intel Xeon).", "rev-vdW-DF2 single point of a molecule in VASP, after a rough start in RPBE (5 atoms): 37 s on 8 vCPUs (AMD EPYC).", "RPBE single point of a molecule in VASP, after a rough start in RPBE (5 atoms): 20 s on 8 vCPUs (AMD EPYC).", "HSE06-D3(BJ) single point of a molecule in VASP, after a rough start in RPBE (5 atoms): 31 s on 8 vCPUs (AMD EPYC).", "r²SCAN+rVV10 force constants by finite differences in VASP, 4 runs (128 to 133 atoms): 9,687 to 16,839 s each on 32 vCPUs (AMD EPYC).", "r²SCAN+rVV10 force constants by finite differences in VASP (5 atoms): 788 s on 8 vCPUs (AMD EPYC)."]}